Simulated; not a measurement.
{"formula": "Ti6MoPd", "space_group": "I4/mmm", "property": "a calculation that gave no result", "of": {"calculation": "magnetocrystalline anisotropy", "settings": {"functional": "r2SCAN", "self-consistent": false}}, "method": {"name": "magnetocrystalline anisotropy, for the crystal as relaxed in r²SCAN", "program": "dft"}, "notes": ["The remaining notes are on the crystal's structure and ground state.", "r²SCAN can give a metal moments that are too large, or that the real one lacks, and can choose the wrong order."], "structure": {"cell": {"a": 4.459, "c": 13.217}, "sites": [["Ti", "4e", 0, 0, 0.2451], ["Ti", "8g", 0, 0.5, 0.117], ["Mo", "2a", 0, 0, 0], ["Pd", "2b", 0, 0, 0.5]], "relaxed_in": "r²SCAN", "starting_structure": "a calculated one from the Alexandria database"}, "ground_state": {"method": "r²SCAN", "program": "dft", "energy_above_hull_meV_per_atom": 56, "magnetic_order": "antiferromagnetic"}, "notes_on_the_results": {"notes": ["The anisotropy is not settled, since the spins' response to spin–orbit coupling could not be solved."]}, "run_times": {"this_calculation": ["r²SCAN single point with force-theorem magnetic anisotropy, stopped by an error, 2 runs (8 atoms, 432 k-points, spin-polarised): 53 s to 1.8 min each on 16 vCPUs (AMD EPYC)."]}}